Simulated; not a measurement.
{"formula": "MnSi4P4", "space_group": "P1", "property": "magnetic ground state among collinear orders", "method": {"name": "r²SCAN", "program": "dft", "known_error": "On metals of V to Ni other than oxides and halides in our tests, it told rightly whether a magnet has a net moment or is an antiferromagnet in 82 of 96, made strong magnets' net moments 14% too large on average, and gave moments to 13 of 22 that have no magnetic order. Its competing phases and elements may have used one too. Put on one zero, their energies agreed within 0.13 meV per atom in nine of ten, but about one magnetic run in fifty ended in another state."}, "notes": ["The moments are spins alone, and a site's is that within a sphere whose radius is about 0.4 of its atom's shortest bond.", "A label such as Si2 counts that element's sites, in the structure's order.", "r²SCAN can give a metal moments that are too large, or that the real one lacks, and can choose the wrong order."], "caution": "Some of these results are doubtful; see the notes after them.", "structure": {"cell": {"a": 4.923, "b": 5.604, "c": 6.11, "alpha": 85.63, "beta": 68.17, "gamma": 70.49}, "sites": [["Mn", "1a", 0, 0, 0], ["Si", "1a", 0.2377, 0.3352, 0.4303], ["Si", "1a", 0.3497, 0.593, 0.8815], ["Si", "1a", 0.6796, 0.7691, 0.2158], ["Si", "1a", 0.8438, 0.966, 0.6919], ["P", "1a", 0.1593, 0.0081, 0.3102], ["P", "1a", 0.3332, 0.2175, 0.7633], ["P", "1a", 0.6282, 0.3987, 0.1169], ["P", "1a", 0.7643, 0.6363, 0.561]], "relaxed_in": "r²SCAN", "starting_structure": "a calculated one from the Alexandria database"}, "values": {"magnetic_order": "ferromagnetic", "kind_of_order_is_decided_in_this_method": true, "net_moment_μB_per_formula_unit": 1.0, "magnetisation_T": 0.079, "site_moments_μB": {"Mn": 1.34, "Si2": -0.03, "Si3": -0.03, "Si4": -0.03}, "spin_polarisation_at_fermi_level_percent": -100, "whole_band_gap_of_the_insulating_spin_eV": 1.47, "list_of_orders": [{"order": "parallel spins", "energy_meV_per_magnetic_atom": 0}, {"order": "spins opposed in none of the Mn–Mn pairs at 4.92 Å, none at 5.60 Å and 1/4 at 6.11 Å", "energy_meV_per_magnetic_atom": 13.0}, {"order": "spins opposed in none of the Mn–Mn pairs at 4.92 Å, none at 5.60 Å and half at 6.11 Å", "energy_meV_per_magnetic_atom": 29}, {"order": "spins opposed in all of the Mn–Mn pairs at 4.92 Å, all at 5.60 Å and none at 6.11 Å", "energy_meV_per_magnetic_atom": 42}]}, "ground_state": {"method": "r²SCAN", "program": "dft", "energy_above_hull_meV_per_atom": 33}, "notes_on_the_results": {"notes": ["By their coarse meshes of k-points, the list's energies can be several meV off.", "The polarisation is averaged over about 0.1 eV, and is negative since it favours the minority spin.", "This is the lowest state found from 14 collinear starts. The list's distances and energies, per Mn, are from rougher runs with fewer k-points, on the structure relaxed from parallel spins. With the two compared states relaxed and with the full k-points, the best other state of short period lies 27 meV per Mn higher. An order that turns over less often, as with two layers up and two down, lies closer to parallel spins, at +11.4 meV per Mn with the full k-points, but isn't counted as the best other state. The list leaves out further states, from +60 up.", "It is a half-metal, with its gap in the majority spin."]}}